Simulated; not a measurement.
{"formula": "Tl2MnHf2S6", "space_group": "C2/m", "property": "magnetic ground state among collinear orders", "method": {"name": "r²SCAN", "program": "dft", "known_error": "On insulators without a U in our tests, it told rightly whether a magnet has a net moment or is an antiferromagnet in 124 of 135, missed measured ordered moments by 0.4 μB on average, and gave an order to 9 of 22 that really have none. Its competing phases and elements may have used any of our builds. Put on one zero, their energies agreed within 0.13 meV per atom in nine of ten, but about one magnetic run in fifty ended in another state."}, "notes": ["The moments are spins alone, and a site's is that within a sphere whose radius is about 0.4 of its atom's shortest bond.", "The values with spin–orbit coupling rest on a further run, with no atom moved and the spins started along c. All the others leave it out.", "The nearest spins form triangles, whose three spins can't all be opposed. So a non-collinear order, which this search leaves out, may be lower."], "caution": "Some of these results are doubtful; see the notes after them.", "structure": {"cell": {"a": 6.412, "b": 11.126, "c": 7.886, "beta": 105.32}, "sites": [["Tl", "4g", 0, 0.1642, 0], ["Mn", "2c", 0, 0, 0.5], ["Hf", "4h", 0, 0.3332, 0.5], ["S", "4i", 0.2789, 0, 0.3141], ["S", "8j", 0.232, 0.1707, 0.6882]], "relaxed_in": "r²SCAN", "starting_structure": "a calculated one from the Alexandria database"}, "values": {"magnetic_order": "antiferromagnetic", "kind_of_order_is_decided_in_this_method": true, "net_moment_μB_per_formula_unit": 0.0, "site_moments_μB": {"Mn": [4.35, -4.35]}, "with_spin_orbit": {"sizes_of_spin_moments_μB": {"Mn": 4.35}}, "without_it_on_the_same_k_points": {"sizes_of_spin_moments_μB": {"Mn": 4.35}}, "list_of_orders": [{"order": "the ground state's order (spins opposed in 2/3 of the Mn–Mn pairs at 6.42 Å and all at 7.89 Å)", "energy_meV_per_magnetic_atom": -2.9}, {"order": "spins opposed in 2/3 of the Mn–Mn pairs at 6.42 Å and none at 7.89 Å", "energy_meV_per_magnetic_atom": -2.8}, {"order": "spins opposed in none of the Mn–Mn pairs at 6.42 Å and all at 7.89 Å", "energy_meV_per_magnetic_atom": -0.7}, {"order": "parallel spins", "energy_meV_per_magnetic_atom": 0}]}, "ground_state": {"method": "r²SCAN", "program": "dft", "energy_above_hull_meV_per_atom": 0}, "notes_on_the_results": {"notes": ["By their coarse meshes of k-points, the list's energies can be several meV off.", "Spins are opposed in 2/3 of the Mn–Mn pairs at 6.42 Å and in all at 7.89 Å. The spins form alternating (1 1 −1) layers, 5.0 Å apart. With its spins parallel, the net moment is 5.00 μB per formula unit, which counts the spin outside the spheres too.", "This is the lowest state found from six collinear starts. The list's distances and energies, per Mn, are from rougher runs with fewer k-points, on the structure relaxed from parallel spins. With the two compared states relaxed and with the full k-points, this state lies 1.0 meV per Mn below parallel spins.", "Without a U, the gap in r²SCAN of a compound with moments on an open d shell can be several times too narrow."]}}